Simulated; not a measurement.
{"material": "amorphous Si₇₀Al₂₂Zr₈ oxynitride with 44% N", "family": "silicate glasses and oxynitrides", "design": {"base": "Si", "second": "Zr", "second_percent": 8, "third": "Al", "third_percent": 22, "fourth": null, "fourth_percent": 0, "nitrogen": 44}, "nominal_atomic_percent": {"Al": 8.63, "N": 26.74, "O": 34.03, "Si": 27.46, "Zr": 3.14}, "method": "One cell of this glass, which learned potentials quenched from the melt and DFT then relaxed. One cell's values scatter about the glass's. Springs kept the hot anions from pairing. So fast a quench leaves more disorder than a real glass has, and the composition may really crystallise or unmix. VASP then calculated the cells in r²SCAN+rVV10 at one k-point, without spin. A learned potential proposes how the ions follow a strain or a field, and directions in which it slides are pinned. That can leave one cell's modulus a fifth too high. The moduli are Voigt's averages, an upper bound. Neighbours are counted within 1.32 times the cation's usual distance to its three nearest anions, and their means are over the cations. The mean bond length averages each kind of bond's median. The formation energy is from the elements' crystals and molecules, with no correction. The electrons' responses are plain r²SCAN's. The spectrum is of independent electrons on a finer mesh, with the empty bands raised by HSE06's shift. Tauc's line is fitted where α is 30,000 to 200,000 per cm, and no gap is given where it ends well below the cells' lowest transitions. The index is at 633 nm, from ε∞ in a finite field, with that spectrum's dispersion.", "check_against_measurements": {"summary": "Against measurements on dense films and bulk glasses of oxides and oxynitrides, this method's mean error, and its root-mean-square error in a change, were: density 1% low and 5% (45 cases); Young's modulus 18% low and 21% (29 cases); index 1% high and 3% (34 cases); dielectric constant κ 3% low and 37% (76 cases); Tauc gap 13% low and 23% (31 cases, and 1 with no value). Over amorphous materials of all sorts, they were 1% high and 2% for 50 bond lengths, and 1% high and 13% for 53 coordination numbers. No formation energy or thermal conductivity was compared.", "properties": {"density": {"bar": "met", "least_change_taken_as_resolved": "12%"}, "Young's modulus": {"bar": "missed, with an error in a change of 21% (23% among films), against a bar of 11% and 64% for predicting no change", "least_change_taken_as_resolved": "26%"}, "refractive index": {"bar": "missed, with an error in a change of 4.1% among films, against a bar of 3.5% and 19% for predicting no change", "least_change_taken_as_resolved": "7%"}, "dielectric constant κ": {"bar": "missed, with an error in a change of 37% (45% among films), against a bar of 15% and 90% for predicting no change", "least_change_taken_as_resolved": "45%"}, "Tauc gap": {"bar": "missed, with an error in a change of 23%, against a bar of 9% and 39% for predicting no change", "least_change_taken_as_resolved": "26%"}, "mean bond length": {"bar": "missed, with an error in a change of 2.7% among films, against a bar of 2% and 22% for predicting no change", "least_change_taken_as_resolved": "4%"}, "mean coordination number": {"bar": "missed, with an error in a change of 13% (15% among films), against a bar of 10% and 69% for predicting no change", "least_change_taken_as_resolved": "17%"}}}, "atoms_in_the_cell": {"Al": 9, "N": 27, "O": 33, "Si": 27, "Zr": 3}, "density_g_per_cm3": 3.067, "youngs_modulus_gpa": 142.457, "mean_coordination": 4.128, "mean_bond_length_angstrom": 1.767, "formation_energy_ev_per_atom": -2.122, "static_dielectric_constant": 7.7, "refractive_index": 1.839, "tauc_gap_ev": 4.636, "bulk_modulus_gpa": 120.991, "shear_modulus_gpa": 54.633, "electronic_dielectric_constant": 3.303, "hse06_gap_between_levels_at_gamma_ev": 4.381, "failures": [], "structure_from_the_learned_potential": {"cubic_cell_side_angstrom": 10.589, "positions_angstrom": {"Al": [[6.935, 1.315, 0.564], [9.22, 3.67, 7.055], [6.506, 3.923, 7.445], [10.575, 5.446, 4.792], [8.574, 3.749, 9.675], [3.824, 3.516, 6.941], [5.219, 10.265, 3.578], [7.172, 5.861, 1.022], [6.213, 6.258, 9.176]], "N": [[2.601, 0.511, 0.269], [5.141, 1.585, 1.402], [4.035, 1.029, 3.928], [4.644, 8.762, 4.502], [4.077, 5.056, 5.671], [3.609, 7.395, 6.494], [10.028, 4.847, 8.419], [1.248, 1.666, 4.504], [5.493, 6.635, 0.305], [9.415, 1.317, 4.25], [10.433, 6.3, 0.21], [8.304, 0.23, 1.41], [4.385, 6.284, 2.693], [7.247, 8.661, 0.102], [8.447, 2.418, 0.197], [1.393, 3.176, 10.422], [4.745, 3.717, 3.334], [0.215, 1.561, 1.741], [9.173, 6.605, 5.323], [5.857, 0.775, 9.657], [5.362, 5.277, 7.927], [1.184, 5.613, 6.332], [7.858, 5.494, 9.898], [5.616, 8.812, 2.187], [2.843, 8.703, 2.421], [10.068, 1.969, 6.99], [1.504, 8.827, 10.494]], "O": [[2.372, 5.739, 4.105], [2.676, 10.136, 5.723], [7.849, 3.11, 8.215], [0.72, 10.048, 3.162], [1.261, 10.347, 8.195], [6.934, 10.575, 3.742], [7.055, 5.22, 3.996], [2.527, 4.296, 8.26], [6.353, 6.79, 5.835], [0.266, 7.805, 2.109], [1.477, 6.612, 8.831], [7.975, 10.062, 8.316], [7.407, 1.124, 6.031], [9.879, 9.252, 6.272], [6.542, 7.761, 8.361], [10.043, 3.822, 5.345], [4.938, 9.898, 6.952], [6.796, 4.315, 1.665], [8.976, 8.819, 3.847], [4.237, 9.022, 10.579], [7.107, 2.574, 3.749], [3.864, 4.511, 0.238], [2.618, 6.626, 0.631], [10.389, 5.387, 3.014], [2.698, 2.56, 2.165], [8.376, 6.821, 1.911], [9.133, 7.723, 8.867], [0.83, 7.89, 4.586], [7.743, 4.614, 6.365], [10.321, 0.414, 10.006], [3.848, 2.448, 9.432], [5.386, 2.644, 7.124], [2.964, 2.205, 6.279]], "Si": [[1.098, 5.283, 7.971], [5.655, 8.394, 0.518], [7.724, 8.612, 9.073], [7.644, 5.917, 5.341], [4.189, 2.205, 2.706], [3.915, 5.091, 3.864], [4.432, 1.279, 10.431], [4.045, 5.935, 0.976], [9.784, 8.181, 5.077], [4.998, 6.285, 6.584], [2.859, 9.358, 0.812], [9.378, 6.196, 9.435], [3.907, 9.071, 5.981], [1.26, 10.355, 9.782], [2.765, 1.102, 5.123], [10.0, 6.448, 1.887], [4.34, 7.995, 3.052], [1.319, 7.115, 10.372], [9.479, 1.206, 0.703], [6.478, 3.94, 3.188], [2.623, 6.161, 5.729], [1.655, 2.087, 1.029], [2.832, 3.662, 9.835], [0.21, 0.954, 3.325], [1.248, 8.561, 3.131], [10.443, 2.193, 5.359], [7.734, 1.237, 4.451]], "Zr": [[6.17, 0.678, 7.604], [7.832, 9.11, 2.261], [9.923, 0.064, 7.639]]}}, "structure_relaxed_by_dft": {"cubic_cell_side_angstrom": 10.57, "positions_angstrom": {"Al": [[6.918, 1.318, 0.564], [9.205, 3.659, 7.037], [6.503, 3.906, 7.433], [10.558, 5.429, 4.775], [8.582, 3.745, 9.652], [3.817, 3.503, 6.948], [5.214, 10.229, 3.593], [7.157, 5.846, 1.02], [6.205, 6.248, 9.156]], "N": [[2.6, 0.516, 0.262], [5.127, 1.577, 1.394], [4.034, 1.015, 3.935], [4.63, 8.731, 4.506], [4.06, 5.032, 5.66], [3.593, 7.371, 6.489], [10.003, 4.838, 8.408], [1.253, 1.664, 4.495], [5.488, 6.629, 0.305], [9.403, 1.303, 4.25], [10.418, 6.288, 0.205], [8.291, 0.238, 1.418], [4.38, 6.264, 2.688], [7.235, 8.668, 0.099], [8.431, 2.413, 0.192], [1.381, 3.185, 10.399], [4.738, 3.702, 3.326], [0.212, 1.576, 1.738], [9.16, 6.592, 5.322], [5.847, 0.776, 9.639], [5.347, 5.256, 7.92], [1.165, 5.599, 6.319], [7.843, 5.485, 9.871], [5.599, 8.801, 2.187], [2.835, 8.683, 2.416], [10.082, 1.978, 6.986], [1.5, 8.817, 10.469]], "O": [[2.358, 5.715, 4.092], [2.65, 10.105, 5.707], [7.847, 3.097, 8.2], [0.726, 10.039, 3.125], [1.268, 10.344, 8.173], [6.922, 10.549, 3.742], [7.04, 5.215, 3.98], [2.525, 4.3, 8.24], [6.335, 6.774, 5.825], [0.271, 7.789, 2.098], [1.468, 6.613, 8.807], [7.956, 10.053, 8.298], [7.41, 1.134, 6.029], [9.871, 9.244, 6.266], [6.522, 7.754, 8.346], [10.016, 3.812, 5.328], [4.907, 9.885, 6.953], [6.773, 4.301, 1.65], [8.976, 8.8, 3.839], [4.226, 9.009, 10.554], [7.097, 2.565, 3.735], [3.859, 4.501, 0.231], [2.622, 6.622, 0.622], [10.368, 5.37, 3.005], [2.69, 2.556, 2.172], [8.358, 6.81, 1.897], [9.12, 7.723, 8.844], [0.839, 7.877, 4.582], [7.731, 4.599, 6.35], [10.305, 0.41, 9.99], [3.834, 2.444, 9.396], [5.38, 2.634, 7.106], [2.955, 2.186, 6.296]], "Si": [[1.086, 5.276, 7.955], [5.647, 8.389, 0.514], [7.706, 8.606, 9.056], [7.631, 5.906, 5.329], [4.183, 2.186, 2.708], [3.904, 5.07, 3.854], [4.417, 1.274, 10.406], [4.044, 5.923, 0.976], [9.775, 8.164, 5.078], [4.983, 6.263, 6.578], [2.851, 9.342, 0.815], [9.362, 6.194, 9.413], [3.882, 9.045, 5.98], [1.27, 10.345, 9.761], [2.761, 1.094, 5.125], [9.981, 6.434, 1.878], [4.33, 7.978, 3.051], [1.317, 7.11, 10.353], [9.463, 1.21, 0.705], [6.464, 3.93, 3.177], [2.606, 6.142, 5.722], [1.645, 2.106, 1.032], [2.824, 3.658, 9.809], [0.212, 0.959, 3.316], [1.246, 8.55, 3.124], [10.435, 2.188, 5.353], [7.726, 1.233, 4.446]], "Zr": [[6.157, 0.675, 7.594], [7.819, 9.104, 2.267], [9.903, 0.081, 7.636]]}}, "run_times": ["melt and quench on the learned potential PET-MAD-S 1.6, 6 runs (97 to 102 atoms): 6,379 to 10,270 s each on 4 vCPUs (AMD EPYC).", "r²SCAN+rVV10 relaxation in VASP, 6 runs (97 to 102 atoms): 169 to 413 s each on 16 vCPUs (AMD EPYC, Intel Xeon).", "r²SCAN response to a field in VASP, 4 runs (97 to 102 atoms): 511 to 1,493 s each on 16 vCPUs (AMD EPYC, Intel Xeon).", "r²SCAN+rVV10 force constants in VASP, 4 runs (97 to 102 atoms): 374 to 565 s each on 16 vCPUs (AMD EPYC, Intel Xeon).", "r²SCAN+rVV10 elastic constants in VASP, 6 runs (97 to 102 atoms): 495 to 882 s each on 16 vCPUs (AMD EPYC, Intel Xeon).", "HSE06 levels in VASP, 4 runs (97 to 102 atoms): 84 to 143 s each on 16 vCPUs (AMD EPYC, Intel Xeon).", "r²SCAN optical spectrum in VASP, 4 runs (97 to 102 atoms): 394 to 626 s each on 16 vCPUs (AMD EPYC, Intel Xeon)."]}